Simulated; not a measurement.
{"guest": "Cu", "face": "NiSi₂(111)", "about": "Cu in place of Si, from the face inwards. That bears on whether it gathers at the face of a growing film of NiSi2, or is buried in it. The face was cut from the crystal with a = 5.44 Å, with Si outermost.", "method": "Plane-wave PAW DFT in VASP 6.6.1, with its usual datasets at 450 eV. rev-vdW-DF2 made the structures, from the proposals of the learned potential PET-MAD. RPBE, BEEF-vdW and r²SCAN+rVV10 are single points on those, with all lengths scaled to each one's own lattice. The face is an ideal one, in a small cell with no other defect, and energies are electronic unless they say otherwise. The slab is Ni16Si32, 10.9 Å thick with its lowest 16 atoms held, in a cell of 0.51 nm² by 24.5 Å. Its k-mesh is 3×3 for structures and 5×5 for energies, which are extrapolated from a Gaussian smearing of 0.2 eV, and have a dipole correction. The slab's runs have no spin, and each state was tested for a magnet from one start in rev-vdW-DF2. Against rev-vdW-DF2's, lengths are +0.8% in RPBE, +0.3% in BEEF-vdW, -1.0% in r²SCAN+rVV10. The guest is counted from solid Cu, and the atom that it replaces from solid Si, which needn't be in equilibrium with this compound.", "search": "One Si atom was replaced in each of 4 of its planes. At each site, PET-MAD relaxed 32 starts up to 1.5 Å off the site, and DFT the lowest one or two that stayed within 2.4 Å of it and left the other atoms on theirs. Any structure in which whole planes of the film had slid was set aside, even if lower, since these values are for the unfaulted film. The guest may be lower between the atoms, on top of the face, or where a neighbour has filled the site, none of which is sought here, and nor is any barrier.", "known_errors": ["Our check against measurements, mostly quoted ones, had only lone atoms in pure metals, with no halogen and only two on a lattice site. It added the interstitials' zero-point energies. For the deepest H's energy against the enthalpy of solution in the bulk, in 14 cases (H), rev-vdW-DF2 was off by a mean 0.11 eV (24% of their mean size), and by 21% in the changes between them, which met our mark. The first figure is 42% in RPBE, 52% in BEEF-vdW and 23% in r²SCAN+rVV10. For the face's state against the deepest, beside the enthalpy of segregation, in 15 cases (C, S, Si and H), rev-vdW-DF2 was off by a mean 0.29 eV (23% of their mean size), and by 56% in the changes between them, which missed our mark. The first figure is 25% in RPBE, 25% in BEEF-vdW and 30% in r²SCAN+rVV10. Those on a lattice site were off by 0.70 eV (50%) and 0.75 eV (79%), against measurements that we had marked beforehand as weak.", "In random samples, the differences between a case's states and tops moved by a mean 0.01 eV (1% of their mean size) and at most 0.10 eV, in 174 cases, with two more k-points each way in rev-vdW-DF2. Lone atoms' formation energies then moved by a mean 0.01 eV (1% of their mean size) and at most 0.14 eV, in 171 cases. The Bader charges' grid wasn't tested.", "Our DFT code, a second code with its own datasets, differed on the energies between states and tops by a mean 0.02 eV (1% of their mean size) and at most 0.14 eV, in 122 cases, and in r²SCAN+rVV10 by a mean 0.02 eV (1% of their mean size) and at most 0.15 eV, in 122 cases. It didn't repeat the formation energies.", "On lattice sites, a larger slab moved those differences in rev-vdW-DF2 by a mean 0.11 eV (13% of their mean size) and at most 0.53 eV, in 18 cases, and the formation energies by a mean 0.09 eV (5% of their mean size) and at most 0.59 eV, in 20 cases.", "Between the atoms, a larger slab moved those differences in rev-vdW-DF2 by a mean 0.08 eV (4% of their mean size) and at most 0.37 eV, in 9 cases, and the formation energies by a mean 0.05 eV (4% of their mean size) and at most 0.20 eV, in 9 cases.", "With three times the starts, on the same potential, 1 of 119 states and 1 of 15 tops were new or over 0.05 eV lower."], "sites": [{"site_under_the_outermost_atoms_Å": 0.0, "the_guest_lies": "in the site", "formation_energy_eV": {"rev-vdW-DF2": 0.51, "RPBE": 0.43, "BEEF-vdW": 0.42, "r²SCAN+rVV10": 0.59, "range": "0.17 eV, 35% of their mean size", "signs": "agree"}, "energy_over_that_at_4.6_Å_eV": {"rev-vdW-DF2": 0.75, "RPBE": 0.63, "BEEF-vdW": 0.64, "r²SCAN+rVV10": 0.87, "range": "0.24 eV, 33% of their mean size", "signs": "agree"}, "in_rev-vdW-DF2": {"move_off_the_site_Å": 0.27, "height_over_the_clean_face's_outermost_atoms_Å": -0.27, "nearest_neighbours_Å": {"Ni": [2.39, 2.39, 2.39], "Si": [2.45, 2.45, 2.45]}, "bader_charge_e": 0.0, "largest_move_of_a_film_atom_Å": 0.13, "it_and_its_neighbours_Å": "Cu 0.00 0.00 -0.27; Ni 0.00 -2.33 -0.77; Ni 2.02 1.17 -0.77; Ni -2.02 1.17 -0.77; Si -1.90 -1.10 -1.35; Si 0.00 2.20 -1.35; Si 1.90 -1.10 -1.35"}}, {"site_under_the_outermost_atoms_Å": 1.4, "the_guest_lies": "in the site", "formation_energy_eV": {"rev-vdW-DF2": 0.2, "RPBE": 0.23, "BEEF-vdW": 0.22, "r²SCAN+rVV10": 0.24, "range": "0.04 eV, 18% of their mean size", "signs": "agree"}, "energy_over_that_at_4.6_Å_eV": {"rev-vdW-DF2": 0.45, "RPBE": 0.43, "BEEF-vdW": 0.44, "r²SCAN+rVV10": 0.52, "range": "0.09 eV, 20% of their mean size", "signs": "agree"}, "in_rev-vdW-DF2": {"move_off_the_site_Å": 0.1, "height_over_the_clean_face's_outermost_atoms_Å": -1.54, "nearest_neighbours_Å": {"Ni": [2.44, 2.47, 2.47, 2.47], "Si": [2.56, 2.56, 2.56, 2.62, 2.62, 2.62]}, "bader_charge_e": 0.01, "largest_move_of_a_film_atom_Å": 0.17, "it_and_its_neighbours_Å": "Cu 0.00 0.00 -1.54; Ni 0.00 0.00 -3.98; Ni 0.00 2.29 -0.62; Ni -1.98 -1.15 -0.62; Ni 1.98 -1.15 -0.62; Si -1.85 -1.07 -2.94; Si 1.85 -1.07 -2.94; Si 0.00 2.14 -2.94; Si -1.88 1.08 -0.07; Si 1.88 1.09 -0.07; Si 0.00 -2.17 -0.07"}}, {"site_under_the_outermost_atoms_Å": 3.0, "the_guest_lies": "in the site", "formation_energy_eV": {"rev-vdW-DF2": -0.12, "RPBE": -0.09, "BEEF-vdW": -0.12, "r²SCAN+rVV10": -0.15, "range": "0.06 eV, 50% of their mean size", "signs": "agree"}, "energy_over_that_at_4.6_Å_eV": {"rev-vdW-DF2": 0.13, "RPBE": 0.11, "BEEF-vdW": 0.11, "r²SCAN+rVV10": 0.12, "range": "0.02 eV, 17% of their mean size", "signs": "agree"}, "in_rev-vdW-DF2": {"move_off_the_site_Å": 0.01, "height_over_the_clean_face's_outermost_atoms_Å": -3.05, "nearest_neighbours_Å": {"Ni": [2.46, 2.46, 2.46, 2.49], "Si": [2.63, 2.63, 2.63, 2.64, 2.64, 2.64]}, "bader_charge_e": 0.06, "largest_move_of_a_film_atom_Å": 0.16, "it_and_its_neighbours_Å": "Cu 0.00 0.00 -3.05; Ni -2.00 1.16 -3.88; Ni 0.00 -2.31 -3.88; Ni 2.00 1.16 -3.88; Ni 0.00 0.00 -0.56; Si -1.87 -1.08 -4.55; Si 0.00 2.16 -4.55; Si 1.87 -1.08 -4.55; Si -1.86 1.08 -1.52; Si 0.00 -2.16 -1.52; Si 1.87 1.08 -1.52"}}, {"site_under_the_outermost_atoms_Å": 4.6, "the_guest_lies": "in the site", "formation_energy_eV": {"rev-vdW-DF2": -0.24, "RPBE": -0.2, "BEEF-vdW": -0.22, "r²SCAN+rVV10": -0.27, "range": "0.07 eV, 30% of their mean size", "signs": "agree"}, "in_rev-vdW-DF2": {"move_off_the_site_Å": 0.0, "height_over_the_clean_face's_outermost_atoms_Å": -4.62, "nearest_neighbours_Å": {"Ni": [2.46, 2.47, 2.47, 2.47], "Si": [2.62, 2.62, 2.62, 2.62, 2.62, 2.62]}, "bader_charge_e": 0.04, "largest_move_of_a_film_atom_Å": 0.11, "it_and_its_neighbours_Å": "Cu 0.00 0.00 -4.62; Ni 0.00 0.00 -7.07; Ni 0.00 2.32 -3.78; Ni 2.01 -1.16 -3.78; Ni -2.01 -1.16 -3.78; Si -1.86 1.08 -3.13; Si 1.86 1.08 -3.13; Si 0.00 -2.15 -3.13; Si 1.87 -1.08 -6.11; Si 0.00 2.16 -6.11; Si -1.87 -1.08 -6.11"}}], "run_times": ["rev-vdW-DF2 single points on a crystal at several volumes in VASP, 3 runs (1 to 3 atoms): 395 to 471 s each on 16 vCPUs (AMD EPYC).", "RPBE single points on a crystal at several volumes in VASP, 3 runs (1 to 3 atoms): 23 to 51 s each on 16 vCPUs (AMD EPYC).", "BEEF-vdW single points on a crystal at several volumes in VASP, 3 runs (1 to 3 atoms): 333 to 430 s each on 16 vCPUs (AMD EPYC).", "r²SCAN+rVV10 single points on a crystal at several volumes in VASP, 3 runs (1 to 3 atoms): 81 to 367 s each on 16 vCPUs (AMD EPYC).", "a search with the learned potential PET-MAD, 5 runs (48 atoms): 31 to 52 s each on 16 vCPUs (AMD EPYC, Intel Xeon).", "rev-vdW-DF2 relaxation of a slab in VASP, with the learned potential PET-MAD choosing the steps, 6 runs (48 atoms): 313 to 347 s each on 16 vCPUs (AMD EPYC, Intel Xeon).", "rev-vdW-DF2 single point on a slab in VASP, with Bader's charges by critic2, 5 runs (48 atoms): 316 to 698 s each on 16 vCPUs (AMD EPYC).", "RPBE, BEEF-vdW and r²SCAN+rVV10 single points on a slab in VASP, 5 runs (48 atoms): 1,293 to 1,814 s each on 16 vCPUs (AMD EPYC, Intel Xeon).", "rev-vdW-DF2 test for spin in VASP, 5 runs (48 atoms): 506 to 766 s each on 16 vCPUs (AMD EPYC, Intel Xeon)."]}